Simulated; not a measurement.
{"formula": "RbK2Cu2Cl6", "space_group": "C2/m", "property": "magnetic ground state among collinear orders", "method": {"name": "r²SCAN+U+rVV10 (U = 3 eV on Cu)", "program": "dft", "known_error": "It can choose the wrong order, or give one to a crystal that really has none, and on three antiferromagnets of divalent Cu in our tests, r²SCAN with a U made the strongest coupling 1.3 to 1.9 times the measured one. Its competing phases and elements may have used any of our builds. Put on one zero, their energies agreed within 0.13 meV per atom in nine of ten, but about one magnetic run in fifty ended in another state."}, "notes": ["The moments are spins alone, and a site's is that within a sphere whose radius is about 0.4 of its atom's shortest bond.", "A label such as Cl1 counts that element's sites, in the structure's order."], "caution": "Some of these results are doubtful; see the notes after them.", "values": {"magnetic_order": "ferromagnetic", "kind_of_order_is_decided_in_this_method": false, "net_moment_μB_per_formula_unit": 1.0, "magnetisation_T": 0.037, "site_moments_μB": {"Cu": 0.31, "Cl1": 0.03, "Cl2": 0.05}, "spin_polarisation_at_fermi_level_percent": -100, "whole_band_gap_of_the_insulating_spin_eV": 4.53, "list_of_orders": [{"order": "spins opposed in all of the Cu–Cu pairs at 3.42 Å, none at 5.95 Å and none at 6.01 Å", "energy_meV_per_magnetic_atom": -1.2}, {"order": "spins opposed in none of the Cu–Cu pairs at 3.42 Å, none at 5.95 Å and all at 6.01 Å", "energy_meV_per_magnetic_atom": 0.0}, {"order": "parallel spins", "energy_meV_per_magnetic_atom": 0}, {"order": "spins opposed in none of the Cu–Cu pairs at 3.42 Å, all at 5.95 Å and all at 6.01 Å", "energy_meV_per_magnetic_atom": 0.0}]}, "structure": {"cell": {"a": 10.084, "b": 7.031, "c": 9.336, "beta": 106.61}, "sites": [["Rb", "2a", 0, 0, 0], ["K", "4i", 0.1848, 0, 0.6119], ["Cu", "4i", 0.4812, 0, 0.1762], ["Cl", "4i", 0.3159, 0, 0.9607], ["Cl", "8j", 0.0515, 0.2443, 0.3179]], "relaxed_in": "r²SCAN+U+rVV10 (U = 3 eV on Cu)", "starting_structure": "a calculated one from the Alexandria database"}, "ground_state": {"method": "r²SCAN+U+rVV10", "program": "dft", "energy_above_hull_meV_per_atom": 74}, "notes_on_the_results": {"notes": ["By their coarse meshes of k-points, the list's energies can be several meV off.", "The polarisation is averaged over about 0.1 eV, and is negative since it favours the minority spin.", "The magnetic order is undecided, since the lowest states are too close to rank with confidence. One of them has opposed spins and no net moment, and the values are for another.", "This is the lowest state found from 14 collinear starts. The list's distances and energies, per Cu, are from rougher runs with fewer k-points, on the structure relaxed from parallel spins. With the full k-points, and relaxed only where that promised a gain, the best other state lies 2.4 meV per Cu higher. The list leaves out further states, from +0.1 up.", "The electrons with a U may settle in several states, and this is the lowest that a search found in this cell.", "The ground state's Fermi level lies about 0.2 eV above a gap of about 0.5 eV, with 1 electron between them for every 11 atoms, and about 0.3 eV below a gap of about 3.5 eV, with 1 hole between them for every 11 atoms. It is a half-metal, with its gap in the majority spin.", "The crystal comes out as a metal with its U, which suits insulators: a U favours moments, and an order of charges or orbitals that would open a gap can be missed."]}}